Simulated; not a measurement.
{"formula": "RbNaMgP2O7", "space_group": "Cmc2_1", "property": "band gap", "method": {"name": "HSE06, without phonons or spin–orbit coupling, but for the values that name the coupling", "program": "dft"}, "notes": ["Coordinates of k are in the reciprocal axes of the conventional cell.", "The remaining notes are on the crystal's structure and ground state.", "A real form can lie above another if it is made at high pressure or temperature. DFT can also misrank two forms, as r²SCAN puts rutile above anatase, and hcp Co above bcc."], "values": {"band_gap_eV": 5.96, "gap_type": "indirect, but nearly direct", "valence_top_at": "zone-boundary point k = (0, 1, 0)", "conduction_bottom_at": "Γ", "least_direct_gap_eV": 5.97, "least_direct_gap_at": "Γ", "band_gap_with_spin_orbit_eV": 5.96}, "structure": {"cell": {"a": 5.263, "b": 14.444, "c": 9.746}, "sites": [["Rb", "4a", 0, 0.1011, 0], ["Na", "4a", 0, 0.3611, 0.1942], ["Mg", "4a", 0, 0.1874, 0.4302], ["P", "4a", 0, 0.285, 0.7369], ["P", "4a", 0, 0.4445, 0.9092], ["O", "4a", 0, 0.2725, 0.5835], ["O", "4a", 0, 0.3963, 0.7566], ["O", "4a", 0, 0.4538, 0.38], ["O", "8b", 0.2369, 0.409, 0.9828], ["O", "8b", 0.2404, 0.2489, 0.8049]], "relaxed_in": "r²SCAN", "starting_structure": "a calculated one from the Materials Cloud three-dimensional crystals database, as copied in the data set Massive Atomic Diversity"}, "ground_state": {"method": "r²SCAN", "program": "dft", "energy_above_hull_meV_per_atom": 6, "band_gap_eV": 4.87, "magnetic_order": "none"}, "notes_on_the_results": {"notes": ["Spin–orbit coupling doesn't change the gap in r²SCAN on this structure, and so is taken not to change HSE06's.", "The remaining notes are on the crystal's structure and ground state.", "The crystal lies 6 meV per atom above another structure of this formula, a measured one (COD 4127085) in space group Pna2_1."], "on_the_method": {"known_error": "In our tests on crystals other than halides to which it gave 4 to 6 eV, HSE06 missed 14 measured band gaps by 0.4 eV on average, nearly always too narrow, and 28 edges of absorption by as much, either way."}}, "run_times": {"this_property": ["HSE06 single point with band energies (24 atoms, 24 k-points, bands at 3 k-points): 31 s on 16 vCPUs (AMD EPYC).", "r²SCAN+SOC single point with band energies (24 atoms, 45 k-points, with a search for the band edges over many further k-points): 68 s on 16 vCPUs (AMD EPYC).", "Together these used 26 vCPU-minutes.", "Of these, the runs added for a study of the band edges with spin–orbit coupling (methods run: r²SCAN+SOC) used 18 vCPU-minutes.", "A calculation may also rest on runs that weren't added for it."]}}